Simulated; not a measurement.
{"property": "charge levels of a point defect", "host": "3C-SiC", "formula": "SiC", "space_group": "F-43m", "defect": "Be on a site of Si", "symbol": "Be_Si", "method": "The defects' values and the gaps are calculated by DFT, and not measured. The main ones are the hybrid HSE06's, with r²SCAN's beside them where those were obtained. The program is the DFT code, a plane-wave PAW code, at 420 eV, with one mean-value k-point in each supercell. In every functional the cell is held at r²SCAN's lattice, and the host's sites and the distances between them are r²SCAN's. At each charge r²SCAN relaxed many starts in the small cell (sites, bonds made or broken, spins and random moves), and the best of those in the main cell. HSE06 then relaxed the best few at the charges that might be stable, with further starts where a carrier might settle on one atom. In the main cell the lowest states' energies add r²SCAN's change from that k-point to a 2×2×2 mesh. Charged cells have Kumagai and Oba's correction (Phys. Rev. B 89, 195205), by our own code, with the static permittivity. Band edges are the perfect crystal's in the same functional, a hybrid's from a coarse mesh plus r²SCAN's change to a fine one, and they aren't shifted to the measured gap. As a check of the size, r²SCAN's lowest structures were relaxed again in the large cell. There is no spin–orbit coupling, dispersion term or vibrational energy. Each run's spin is collinear and fixed. Open shells with no net spin were tried only on dangling bonds in a covalent crystal, or where some moments had turned over by themselves. Holes on separate anions were mostly tried only with parallel spins, so their net spin is undecided.", "known_error": "Against 60 measured levels of pairs, most of them in Si and none a deep one in an oxide, this method's HSE06 missed by 0.09 eV on average and by at most 0.42, so close levels or spins may be in the wrong order, and 14 of the 60 came out metastable or at or beyond a band's edge. Against 18 measured binding energies HSE06 missed by 0.21 eV on average and by at most 0.74, nearly always binding too strongly. Other functionals' values weren't checked against measurements. Levels in wide-gap oxides and nitrides are probably less sure, since they move with the share of exact exchange. The large cell moved about 95% of r²SCAN's levels and bindings by 0.09 eV or less, though it tends to move a layered host's further. Searching 61 defects again, with three times the random moves, found a lower state in HSE06 for 5 of them, by 0.2 to 0.5 eV, and at 7 of 183 stable charges.", "definitions": "Each charge has the lowest sites, shape and spin that were found for it, so a level may join states on unlike sites. Levels are thermodynamic. Stable charges, structures and unlabelled values are HSE06's. A level at or just beyond an edge is of a localised state, and may lie inside the real gap, above all where HSE06's is too narrow. Another functional's values are for the same charges, from its own valence band, and may lie outside its own gap. They're left out where no such state was obtained in it, or its lowest isn't counted. A state isn't counted if a carrier has over 30% of its weight spread on the far half of the atoms, so shallow, hydrogen-like levels are missing, and such a donor or acceptor shows as charged across the gap. Nor is one in which the host breaks down at an extreme charge, by joining its anions with more holes than the parts bring or by further atoms leaving their sites, though most that have a milder charge's shape do count, as do most pairs with v_O at +2. Such states weren't searched in full. A state's energy is its cell's less the perfect cell's, with its electrons exchanged at the valence band's top and no reservoir for its atoms. Its nearest atoms are in Å from its middle. An atom's moment is the spin in its share of the cell, which can be a neighbour's dangling bond's. A small v is a vacancy.", "notes_with_values_in_HSE06_unless_they_name_another_method": ["Some of these results are doubtful; see the notes after them."], "band_gap_eV": {"HSE06": 2.23, "r2SCAN": 1.71}, "stable_charges_in_HSE06": [0, -1, -2], "charge_transition_levels": [{"transition": "(0/-1)", "above_valence_band_eV": {"HSE06": 0.43, "r2SCAN": 0.21, "r2SCAN_in_the_large_cell": 0.24}, "below_conduction_band_in_HSE06_eV": 1.79}, {"transition": "(-1/-2)", "above_valence_band_eV": {"HSE06": 1.22, "r2SCAN": 0.91, "r2SCAN_in_the_large_cell": 0.91}, "below_conduction_band_in_HSE06_eV": 1.0}], "states": [{"method": "HSE06, with r²SCAN's change to the finer mesh in its energy", "charge": 1, "stable_for_fermi_levels_eV": null, "net_spin_μB": 3, "structure": "One Be lies on a 4-fold site of Si, with 4 C at 1.88 to 2.06 Å. Its largest moments, in μB, are 0.51 on C, 0.34 on C, 0.34 on C, 0.32 on C and 0.23 on Be.", "energy_eV": {"HSE06": 547.976}, "of_which_Kumagai_Oba_correction_eV": 0.054}, {"method": "HSE06, with r²SCAN's change to the finer mesh in its energy", "charge": 0, "stable_for_fermi_levels_eV": [0.0, 0.43], "net_spin_μB": 2, "structure": "One Be lies on a 4-fold site of Si, with 4 C at 1.76 to 2.11 Å. Its largest moments, in μB, are 0.49 on C, 0.49 on C, 0.16 on C and 0.15 on Be.", "energy_eV": {"HSE06": 547.863}, "of_which_Kumagai_Oba_correction_eV": 0, "nearest_atoms": ["Be 0.00 0.00 0.00", "C -0.88 -1.08 1.08", "C -0.87 1.12 -1.12", "C 1.35 1.17 1.13", "C 1.35 -1.13 -1.17"], "next_state_found": {"method": "HSE06, with r²SCAN's change to the finer mesh in its energy", "higher_by_eV": {"HSE06": 0.02}, "net_spin_μB": 0, "structure": "One Be lies on a 4-fold site of Si, with 4 C at 1.76 to 2.16 Å. Its largest moments, in μB, are -0.48 on C and 0.47 on C. With opposed moments it may be a broken-symmetry stand-in, in which case the true spin state and the gaps to other spins may differ."}}, {"method": "HSE06, with r²SCAN's change to the finer mesh in its energy", "charge": -1, "stable_for_fermi_levels_eV": [0.43, 1.22], "net_spin_μB": 1, "structure": "One Be lies on a 4-fold site of Si, with 4 C at 1.82 to 2.30 Å. Its largest moments, in μB, are 0.58 on C.", "energy_eV": {"HSE06": 548.295}, "of_which_Kumagai_Oba_correction_eV": 0.207, "nearest_atoms": ["Be 0.00 0.00 0.00", "C -0.95 -0.95 1.24", "C -0.95 1.24 -0.95", "C 1.24 -0.95 -0.95", "C 1.33 1.33 1.33"]}, {"method": "HSE06, with r²SCAN's change to the finer mesh in its energy", "charge": -2, "stable_for_fermi_levels_eV": [1.22, 2.23], "net_spin_μB": 0, "structure": "One Be lies on a 4-fold site of Si, with 4 C at 1.90 Å.", "energy_eV": {"HSE06": 549.519}, "of_which_Kumagai_Oba_correction_eV": 0.712, "nearest_atoms": ["Be 0.00 0.00 0.00", "C -1.10 1.10 -1.10", "C 1.10 1.10 1.10", "C 1.10 -1.10 -1.10", "C -1.10 -1.10 1.10"]}], "search": {"charges_tried": [-4, -3, -2, -1, 0, 1, 2, 3, 4], "r2SCAN_relaxations_in_the_small_cell": 358, "r2SCAN_relaxations_in_the_main_cell": 27, "HSE06_relaxations": 14}, "host_crystal": {"lattice": "relaxed in r²SCAN", "primitive_cell_Å": ["2.1781 -2.1781 0.0000", "-2.1781 0.0000 -2.1781", "2.1781 2.1781 0.0000"], "atoms_Å": ["Si 0.0000 0.0000 0.0000", "C 1.0891 -1.0891 -1.0891"], "static_permittivity_in_r2SCAN_xx_yy_zz": [9.8, 9.8, 9.8], "supercells": {"small": {"atoms": 90, "nearest_image_Å": 10.2}, "main": {"atoms": 216, "nearest_image_Å": 13.1, "matrix": [[-3, 0, 3], [-3, 0, -3], [-3, -6, -3]], "k_point": [0.23, -0.23, -0.25]}, "large": {"atoms": 512, "nearest_image_Å": 17.4}}}, "notes_on_the_results": {"notes_with_values_in_HSE06_unless_they_name_another_method": ["Be_Si(0) has another spin within 0.1 eV, so its spin is undecided."]}, "run_times": ["search of many r²SCAN relaxations, four at a time, in the small cell, 9 runs (90 atoms): 176 to 1,312 s each on 16 vCPUs (AMD EPYC, Intel Xeon).", "r²SCAN relaxation, in the main cell, 28 runs: 47 to 425 s each on 8 vCPUs (AMD EPYC).", "HSE06 band edges, in the primitive cell (2 atoms): 6 s on 32 vCPUs (AMD EPYC).", "r²SCAN band edges, in the primitive cell, 2 runs (2 atoms): 4 to 17 s each on 32 vCPUs (AMD EPYC).", "HSE06 relaxation, in the main cell, 15 runs: 5 to 25 s each on one H100.", "r²SCAN single point, in the main cell on 2×2×2 k-points, 17 runs: 61 to 243 s each on 16 vCPUs (AMD EPYC, Intel Xeon).", "r²SCAN single point, in the main cell, 8 runs: 35 to 98 s each on 8 vCPUs (AMD EPYC).", "r²SCAN relaxation, in the large cell, 6 runs: 6 to 18 s each on one H100."]}